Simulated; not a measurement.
{"formula": "Zr5Al3C", "space_group": "P6_3/mcm", "property": "core-level shift in X-ray photoemission", "of": {"line": "C 1s", "reference": "graphite, in space group 194"}, "method": {"name": "r²SCAN without spin–orbit coupling, with a core electron lifted to the Fermi level on one atom in a supercell of 108 atoms, and the valence electrons relaxed (ΔSCF). Our own script subtracts the reference crystal's result", "program": "VASP 6.6.1", "known_error": "In our tests on 43 lines of metals it missed the measured shifts by 0.3 eV on average, and Pd's and Pt's in intermetallics were about 0.6 too high."}, "notes": ["A positive shift is a higher binding energy than the reference's. The initial-state part is from the level's depth in the ground state, and the screening part is positive where the hole is screened less well than in the reference. Satellites, vibrations and surfaces are left out.", "The level's depth is from the crystal's own cell, and the screening part from two runs of the supercell with the same settings, with the hole and without. There the hole's atom is a species of its own, and the others may have softer PAW files.", "The reference was calculated at its measured structure."], "structure": {"cell": {"a": 8.317, "c": 5.628}, "sites": [["Zr", "4d", "1/3", "2/3", 0], ["Zr", "6g", 0.223, 0, 0.25], ["Al", "6g", 0.5992, 0, 0.25], ["C", "2b", 0, 0, 0]], "relaxed_in": "r²SCAN", "starting_structure": "a calculated one from the Materials Project"}, "values": {"binding_energy_from_the_fermi_level_eV": 281.74, "binding_energy_shift_eV": -2.66, "initial_state_part_eV": -1.2, "screening_part_eV": -1.47, "counted_from": "the Fermi level", "reference_counted_from": "the Fermi level"}, "ground_state": {"method": "r²SCAN", "program": "our DFT code", "energy_above_hull_meV_per_atom": 61, "magnetic_order": "none"}, "run_times": {"this_property": ["VASP, r²SCAN ground state with its core levels, 2 runs: 23 s (4 atoms, 7,290 k-points) and 3.4 min (18 atoms, 324 k-points) on 16 vCPUs (AMD EPYC).", "VASP, r²SCAN ΔSCF core-level binding energy from a ground state and a core-hole run, 2 runs: 6.3 min (96 atoms, 48 k-points) and 36 min (108 atoms, 3×3×3 k-mesh) on 16 vCPUs (AMD EPYC).", "Together these used 12 vCPU-hours.", "Its runs, timed or not, include those on its reference."]}}